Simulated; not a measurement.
{"formula": "Y2GeI2", "space_group": "R-3m", "property": "relaxed structure and formation energy", "method": {"name": "r²SCAN+rVV10", "program": "our DFT code", "known_error": "On layered crystals in our tests, it missed measured formation enthalpies by 0.08 eV per atom and volumes by 1.9% on average. Its competing phases and elements may have used any of our builds. Put on one zero, their energies agreed within 0.13 meV per atom in nine of ten, but about one magnetic run in fifty ended in another state."}, "notes": ["A learned potential took the relaxation's first steps, and DFT finished it. No distortion of lower symmetry was looked for, except any that an order of spins or orbitals brings, so the crystal may be unstable against one.", "The values with spin–orbit coupling rest on a further run, with no atom moved. All the others leave it out. In our tests on six compounds, our DFT code and VASP differed by 0.01 eV per atom on average in the coupling's effect on the formation energy.", "The hull is built from a list of measured and predicted phases of these elements, in the same method. Most of those were relaxed by a learned potential and then loosely by DFT, which in a few left the potential's cell as it was.", "In our tests the cohesive energies of 22 transition metals missed by 0.4 eV per atom on average, and a compound carries its elements' errors in proportion.", "The relaxed crystal is itself among the listed phases, one from the Materials Project.", "With spin–orbit coupling a gap in r²SCAN+rVV10 is usually too narrow, so it needn't be nearer the real one than the gap without."], "caution": "Some of these results are doubtful; see the notes after them.", "structure": {"cell": {"a": 4.215, "c": 31.629}, "sites": [["Y", "6c", 0, 0, 0.3824], ["Ge", "3a", 0, 0, 0], ["I", "6c", 0, 0, 0.221]], "relaxed_in": "r²SCAN+rVV10", "before_relaxation": {"source": "a calculated one from the Materials Project", "space_group": "R-3m", "cell": {"a": 4.244, "c": 32.242}, "sites": [["Y", "6c", 0, 0, 0.3814], ["Ge", "3a", 0, 0, 0], ["I", "6c", 0, 0, 0.2231]]}}, "values": {"formation_energy_eV_per_atom": -1.448, "energy_above_hull_meV_per_atom": 0, "cohesive_energy_eV_per_atom": 4.58, "band_gap_eV": 0.38, "gap_is_direct": false, "least_direct_gap_eV": 0.78, "density_g_per_cm3": 5.16, "volume_Å3_per_atom": 32.44, "magnetic_order": "none", "formation_energy_with_spin_orbit_eV_per_atom": -1.438, "band_gap_with_spin_orbit_eV": 0.27, "least_direct_gap_with_spin_orbit_eV": 0.77, "dimensions_of_bonding": 2, "is_polar": false, "nearest_neighbours_Å": {"Y–Ge": 2.89, "Y–I": 3.15}, "neighbours": {"Y": "3 Ge at 2.89 Å and 3 I at 3.15 Å", "Ge": "6 Y at 2.89 Å [octahedron, angles 86 to 94°]", "I": "3 Y at 3.15 Å"}, "shortest_distances_of_other_pairs_Å": {"Y–Y": 3.95}, "lowest_mixture_of_other_formulas": [{"formula": "Y6Ge3I5", "space_group": "C2/m", "share_of_atoms": 0.8, "formation_energy_eV_per_atom": -1.379, "structure_is_by_analogy": true}, {"formula": "YI3", "space_group": "R-3", "share_of_atoms": 0.152, "formation_energy_eV_per_atom": -1.624, "structure_is_from": "the Materials Project"}, {"formula": "Y2Ge3", "space_group": "Fmmm", "share_of_atoms": 0.048, "formation_energy_eV_per_atom": -0.853, "structure_is_from": "our own calculations"}], "energy_above_that_mixture_meV_per_atom": -57}, "notes_on_the_results": {"notes": ["With a gap as narrow as this crystal's, r²SCAN+rVV10 can put the wrong valley lowest, as it does in Ge.", "Through its 3 I, Y shares corners with 6 Y (Y–I–Y 84°). That count leaves out Ge.", "The strongest bonds, judged by their lengths, form layers, and the shortest contact between those is I–I at 4.21 Å.", "The formation energy is relative to hcp Y (ferromagnetic in r²SCAN+rVV10, unlike the real metal; the moments lower that metal by about 40 meV per Y atom), diamond Ge and solid I₂.", "Another structure of this formula, one built by analogy with a form of La₂GeI₂, in space group P-3m1, lies 1 meV per atom above the crystal, which counts as a tie, and has nearly the same volume.", "No moments survive from a start with parallel spins.", "The band gap is indirect, from Γ to the zone-boundary point k = (0.5, 0, 0.5). The least direct gap lies at the zone-boundary point k = (0.5, 0, 0.5). Here k is in the reciprocal axes of the conventional cell.", "In r²SCAN+rVV10, a gap as narrow as this crystal's is often half the real one, or less."]}, "run_times": {"relaxation_and_ground_state": ["Our DFT code, r²SCAN+rVV10 single point, 3 runs (5 atoms): from 4 s (64 k-points, spin-polarised) to 6 s (100 k-points) on 4 vCPUs, summing to 15 s.", "Our DFT code, r²SCAN+rVV10 relaxation, 2 runs (5 atoms): 15 s (338 k-points, 3 steps) and 32 s (121 k-points, 7 steps) on 4 vCPUs.", "Our DFT code, r²SCAN+rVV10 single point with band energies, 2 runs (5 atoms, 169 k-points): 6 s (bands at 8 k-points) and 12 s (bands at 89 k-points) on 4 vCPUs (AMD EPYC).", "Our DFT code, r²SCAN+rVV10+SOC single point with band energies (5 atoms, 100 k-points, bands at 8 k-points): 9 s on 4 vCPUs (AMD EPYC).", "Our DFT code, r²SCAN+rVV10+SOC single point with band energies (5 atoms, 100 k-points, with a search for the band edges over many further k-points): 7 s on 16 vCPUs (AMD EPYC).", "Together these used 7.8 vCPU-minutes."]}}